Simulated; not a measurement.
{"formula": "Mg2Ge", "space_group": "Fm-3m", "property": "sound speeds, the Debye temperature, and rough estimates of the thermal conductivity", "method": {"name": "Christoffel's equation for sound, starting from the crystal as relaxed in r²SCAN+rVV10", "program": "dft", "run_in": "r²SCAN+rVV10", "by_quantity": ["Debye temperature, longitudinal speed of sound, transverse speed of sound: r²SCAN+rVV10, from the elastic constants"], "in_general": "The elastic constants, from strained cells in the ground state's own method, give the speeds and the Debye temperature. Cahill's model gives the conductivity of a glass, and Slack's formula a rough one for the crystal, with no scattering calculated and the anharmonicity guessed from Poisson's ratio. In our test on 51 measured crystals, with r²SCAN's elastic constants, Slack's was typically off by a factor of 2.6, either way. The ground state's own program gives the stresses. Our own scripts fit the elastic constants to them, and apply the published formulas."}, "values": {"longitudinal_sound_speed_of_a_polycrystal_in_km/s": 6.27, "shear_sound_speed_of_a_polycrystal_in_km/s": 4.0, "Debye_mean_of_the_sound_speeds_in_km/s": 4.39, "highest_sound_speed_in_any_direction_in_km/s": 6.32, "lowest_sound_speed_in_any_direction_in_km/s": 3.96, "acoustic_impedance_of_a_polycrystal_in_MRayl": 19.7, "Debye_temperature_from_the_elastic_constants_in_K": 471, "least_lattice_thermal_conductivity_at_300_K_by_Cahill's_model_in_W/(m_K)": 0.9, "lattice_thermal_conductivity_at_300_K_by_Slack's_formula_in_W/(m_K)": 48.6}, "structure": {"cell": {"a": 6.352}, "sites": [["Mg", "8c", 0.25, 0.25, 0.25], ["Ge", "4a", 0, 0, 0]], "relaxed_in": "r²SCAN+rVV10", "starting_structure": "a measured one from the Crystallography Open Database"}, "notes_on_the_results": {"notes": ["Sound, from the elastic constants by the DFT code's r²SCAN+rVV10: in a polycrystal 6.27 km/s lengthwise and 4.00 in shear, from a bulk modulus of 56.7 GPa, a shear modulus of 50.2 GPa and a density of 3.14 g/cm³. Its acoustic impedance is 19.7 MRayl.", "The three waves' speeds in km/s are 6.32, 3.96 and 3.96 along a. Over all directions they range from 3.96 to 6.32.", "Debye temperature: 471 K, from a mean speed of 4.39 km/s, which is over the single crystal's directions and weights the slowest waves most.", "Cahill's model gives 0.90 W/(m K) at 300 K for the conductivity that its lattice would have as a glass, which is roughly the least that it could have.", "Slack's formula gives 49 W/(m K) at 300 K, for 3 atoms in the primitive cell and a Grüneisen parameter of 1.14, which is only guessed from Poisson's ratio, 0.16. No scattering of phonons was calculated."]}, "run_times": {"this_calculation": ["r²SCAN+rVV10 relaxation in a fixed cell for the elastic constants, 2 runs (3 atoms, 17×17×17 k-mesh, 3 steps): 64 to 65 s each on 16 vCPUs (Intel Xeon)."]}}